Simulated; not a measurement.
{"formula": "Mg48Si34O85(OH)62", "space_group": "Pm", "property": "a calculation that gave no result", "of": "relaxed structure and ground state", "method": {"name": "rVV10", "program": "VASP 6.6.1", "in_general": "The crystal is relaxed with density functional theory in VASP, a plane-wave PAW code, using rVV10, a nonlocal van der Waals functional, with spin. DFT starts from a learned potential's guess (PET-MAD or PET-OMat) where that lies near the starting structure, and from the starting structure too where the guess goes far. A few collinear magnetic orders are tried wherever a moment survives, and the relaxation keeps the starting symmetry unless such an order lowers it. All this is at 0 K, for perfectly ordered crystals, without zero-point energy, spin–orbit coupling or a Hubbard U. VASP gives the energies, forces and stresses, and our own optimiser moves the atoms and the cell, with the stress corrected for the finite cutoff."}, "notes": ["Its times may leave out other runs that it had begun."], "structure": {"relaxed_in": null, "starting_structure": "a measured one from the Crystallography Open Database", "before_relaxation": {"space_group": "Pm", "cell": {"a": 7.263, "b": 9.251, "c": 43.505, "beta": 91.32}, "sites": [["Mg", "1a", 0, 0, 0], ["Mg", "1a", 0.0065, 0, 0.2498], ["Mg", "1a", 0.0219, 0, 0.1245], ["Mg", "1a", 0.8448, 0, 0.6256], ["Mg", "1a", 0.8573, 0, 0.5014], ["Mg", "1a", 0.8692, 0, 0.7502], ["Mg", "1a", 0.9219, 0, 0.3759], ["Mg", "1a", 0.9344, 0, 0.8756], ["Mg", "1b", 0.0139, 0.5, 0.0623], ["Mg", "1b", 0.0186, 0.5, 0.1872], ["Mg", "1b", 0.8453, 0.5, 0.5637], ["Mg", "1b", 0.8519, 0.5, 0.6878], ["Mg", "1b", 0.8815, 0.5, 0.4389], ["Mg", "1b", 0.8974, 0.5, 0.813], ["Mg", "1b", 0.9692, 0.5, 0.3127], ["Mg", "1b", 0.9721, 0.5, 0.9379], ["Mg", "2c", 0.0014, 0.3338, 0.2498], ["Mg", "2c", 0.0011, 0.3336, 0.9999], ["Mg", "2c", 0.014, 0.1661, 0.0622], ["Mg", "2c", 0.0161, 0.1661, 0.1872], ["Mg", "2c", 0.0194, 0.3332, 0.1244], ["Mg", "2c", 0.8447, 0.3335, 0.6253], ["Mg", "2c", 0.8459, 0.1667, 0.5635], ["Mg", "2c", 0.8517, 0.1667, 0.6877], ["Mg", "2c", 0.8559, 0.3336, 0.5012], ["Mg", "2c", 0.8681, 0.3334, 0.75], ["Mg", "2c", 0.8794, 0.1657, 0.4388], ["Mg", "2c", 0.8963, 0.166, 0.8128], ["Mg", "2c", 0.921, 0.3336, 0.376], ["Mg", "2c", 0.9345, 0.3334, 0.8757], ["Mg", "2c", 0.9686, 0.1669, 0.3129], ["Mg", "2c", 0.9715, 0.1661, 0.9382], ["H", "1a", 0.1405, 0, 0.5445], ["H", "1a", 0.1405, 0, 0.6676], ["H", "1a", 0.1755, 0, 0.4204], ["H", "1a", 0.1815, 0, 0.7905], ["H", "1a", 0.2265, 0, 0.9153], ["H", "1a", 0.2555, 0, 0.2949], ["H", "1a", 0.2765, 0, 0.0413], ["H", "1a", 0.2845, 0, 0.1673], ["H", "1a", 0.5725, 0, 0.5842], ["H", "1a", 0.5845, 0, 0.7096], ["H", "1a", 0.5985, 0, 0.4579], ["H", "1a", 0.6355, 0, 0.8355], ["H", "1a", 0.6605, 0, 0.3304], ["H", "1a", 0.6875, 0, 0.9601], ["H", "1a", 0.7175, 0, 0.206], ["H", "1a", 0.7265, 0, 0.0832], ["H", "1b", 0.1325, 0.5, 0.6066], ["H", "1b", 0.1525, 0.5, 0.4822], ["H", "1b", 0.1535, 0.5, 0.729], ["H", "1b", 0.2105, 0.5, 0.8528], ["H", "1b", 0.2135, 0.5, 0.3575], ["H", "1b", 0.2605, 0.5, 0.9781], ["H", "1b", 0.2765, 0.5, 0.2302], ["H", "1b", 0.2845, 0.5, 0.1045], ["H", "1b", 0.5745, 0.5, 0.6464], ["H", "1b", 0.5785, 0.5, 0.521], ["H", "1b", 0.6095, 0.5, 0.7728], ["H", "1b", 0.6285, 0.5, 0.3937], ["H", "1b", 0.6535, 0.5, 0.8976], ["H", "1b", 0.6925, 0.5, 0.2674], ["H", "1b", 0.7105, 0.5, 0.0217], ["H", "1b", 0.7255, 0.5, 0.145], ["H", "2c", 0.2295, 0.3324, 0.9156], ["H", "2c", 0.2495, 0.3331, 0.295], ["H", "2c", 0.2625, 0.1679, 0.9787], ["H", "2c", 0.2785, 0.333, 0.0418], ["H", "2c", 0.2795, 0.1669, 0.2303], ["H", "2c", 0.2815, 0.333, 0.1671], ["H", "2c", 0.2845, 0.1688, 0.1042], ["H", "2c", 0.5745, 0.1671, 0.5208], ["H", "2c", 0.5755, 0.3332, 0.5842], ["H", "2c", 0.5765, 0.1661, 0.6468], ["H", "2c", 0.5835, 0.3339, 0.7097], ["H", "2c", 0.5995, 0.332, 0.4584], ["H", "2c", 0.6035, 0.1664, 0.7729], ["H", "2c", 0.6245, 0.167, 0.3941], ["H", "2c", 0.6355, 0.3321, 0.8356], ["Si", "2c", 0.2237, 0.1664, 0.6068], ["Si", "2c", 0.2259, 0.3341, 0.5465], ["Si", "2c", 0.2276, 0.334, 0.6672], ["Si", "2c", 0.2363, 0.1654, 0.487], ["Si", "2c", 0.2411, 0.1661, 0.7277], ["Si", "2c", 0.2642, 0.3342, 0.4275], ["Si", "2c", 0.2656, 0.3336, 0.7876], ["Si", "2c", 0.3015, 0.1654, 0.8468], ["Si", "2c", 0.3011, 0.1663, 0.3674], ["Si", "2c", 0.5653, 0.1646, 0.9033], ["Si", "2c", 0.5739, 0.3353, 0.3224], ["Si", "2c", 0.605, 0.3339, 0.9627], ["Si", "2c", 0.6117, 0.1656, 0.2631], ["Si", "2c", 0.624, 0.1663, 0.0222], ["Si", "2c", 0.6313, 0.3332, 0.2032], ["Si", "2c", 0.6352, 0.3326, 0.0825], ["Si", "2c", 0.6374, 0.1655, 0.1428], ["O", "1a", 0.0028, 0, 0.5445], ["O", "1a", 0.0045, 0, 0.6676], ["O", "1a", 0.0376, 0, 0.4204], ["O", "1a", 0.0417, 0, 0.7905], ["O", "1a", 0.0889, 0, 0.9153], ["O", "1a", 0.116, 0, 0.2949], ["O", "1a", 0.1405, 0, 0.0413], ["O", "1a", 0.1491, 0, 0.1673], ["O", "1a", 0.3033, 0, 0.6045], ["O", "1a", 0.3166, 0, 0.4851], ["O", "1a", 0.3227, 0, 0.7249], ["O", "1a", 0.3697, 0, 0.8394], ["O", "1a", 0.3748, 0, 0.3688], ["O", "1a", 0.4905, 0, 0.9124], ["O", "1a", 0.5205, 0, 0.2613], ["O", "1a", 0.5505, 0, 0.1436], ["O", "1a", 0.5535, 0, 0.0225], ["O", "1a", 0.7071, 0, 0.5842], ["O", "1a", 0.7215, 0, 0.7096], ["O", "1a", 0.7366, 0, 0.4579], ["O", "1a", 0.7726, 0, 0.8355], ["O", "1a", 0.7987, 0, 0.3304], ["O", "1a", 0.8263, 0, 0.9601], ["O", "1a", 0.856, 0, 0.206], ["O", "1a", 0.8641, 0, 0.0832], ["O", "1b", 0.0136, 0.5, 0.4822], ["O", "1b", 0.0164, 0.5, 0.729], ["O", "1b", 0.0731, 0.5, 0.8528], ["O", "1b", 0.0749, 0.5, 0.3575], ["O", "1b", 0.1242, 0.5, 0.9781], ["O", "1b", 0.1383, 0.5, 0.2302], ["O", "1b", 0.1491, 0.5, 0.1045], ["O", "1b", 0.3058, 0.5, 0.5451], ["O", "1b", 0.3102, 0.5, 0.6655], ["O", "1b", 0.3417, 0.5, 0.7827], ["O", "1b", 0.3438, 0.5, 0.4268], ["O", "1b", 0.4635, 0.5, 0.3174], ["O", "1b", 0.5265, 0.5, 0.9648], ["O", "1b", 0.5485, 0.5, 0.2056], ["O", "1b", 0.5545, 0.5, 0.0827], ["O", "1b", 0.711, 0.5, 0.6464], ["O", "1b", 0.716, 0.5, 0.521], ["O", "1b", 0.7479, 0.5, 0.7728], ["O", "1b", 0.7666, 0.5, 0.3937], ["O", "1b", 0.7926, 0.5, 0.8976], ["O", "1b", 0.8311, 0.5, 0.2674], ["O", "1b", 0.8494, 0.5, 0.0217], ["O", "1b", 0.863, 0.5, 0.145], ["O", "1b", 0.9961, 0.5, 0.6066], ["O", "2c", 0.003, 0.166, 0.6064], ["O", "2c", 0.0105, 0.3344, 0.5449], ["O", "2c", 0.014, 0.3332, 0.6681], ["O", "2c", 0.0183, 0.1665, 0.4834], ["O", "2c", 0.0206, 0.1664, 0.7293], ["O", "2c", 0.0428, 0.3328, 0.4215], ["O", "2c", 0.0468, 0.3329, 0.791], ["O", "2c", 0.0773, 0.1677, 0.3579], ["O", "2c", 0.0812, 0.168, 0.8536], ["O", "2c", 0.0902, 0.3324, 0.9156], ["O", "2c", 0.1121, 0.3331, 0.295], ["O", "2c", 0.1232, 0.1679, 0.9787], ["O", "2c", 0.1378, 0.1669, 0.2303], ["O", "2c", 0.1419, 0.333, 0.0418], ["O", "2c", 0.1466, 0.333, 0.1671], ["O", "2c", 0.1499, 0.1688, 0.1042], ["O", "2c", 0.307, 0.2624, 0.5773], ["O", "2c", 0.3106, 0.2381, 0.638], ["O", "2c", 0.3122, 0.2409, 0.5179], ["O", "2c", 0.3208, 0.2614, 0.6985], ["O", "2c", 0.3246, 0.2598, 0.4596], ["O", "2c", 0.3348, 0.233, 0.7588], ["O", "2c", 0.3638, 0.2664, 0.8179], ["O", "2c", 0.3855, 0.2453, 0.4027], ["O", "2c", 0.4425, 0.2237, 0.8748], ["O", "2c", 0.4725, 0.2343, 0.3458], ["O", "2c", 0.5034, 0.2647, 0.9323], ["O", "2c", 0.5158, 0.262, 0.2889], ["O", "2c", 0.5359, 0.247, 0.9923], ["O", "2c", 0.5441, 0.2375, 0.2306], ["O", "2c", 0.5508, 0.2533, 0.0511], ["O", "2c", 0.5533, 0.2586, 0.1709], ["O", "2c", 0.5568, 0.244, 0.1112], ["O", "2c", 0.7079, 0.3332, 0.5842], ["O", "2c", 0.7115, 0.1661, 0.6468], ["O", "2c", 0.7136, 0.1671, 0.5208], ["O", "2c", 0.7211, 0.3339, 0.7097], ["O", "2c", 0.7383, 0.332, 0.4584], ["O", "2c", 0.7434, 0.1664, 0.7729], ["O", "2c", 0.7616, 0.167, 0.3941], ["O", "2c", 0.7718, 0.3321, 0.8356], ["O", "2c", 0.7912, 0.1664, 0.8978], ["O", "2c", 0.7923, 0.3322, 0.3305], ["O", "2c", 0.825, 0.3338, 0.9604], ["O", "2c", 0.8309, 0.1652, 0.2679], ["O", "2c", 0.8511, 0.167, 0.0217], ["O", "2c", 0.8588, 0.333, 0.206], ["O", "2c", 0.8642, 0.1667, 0.1446], ["O", "2c", 0.8661, 0.3326, 0.0832]]}}, "notes_on_the_results": {"notes": ["It was stopped before it finished."]}, "run_times": {"this_calculation": ["The learned potential PET-MAD, first guess at the structure, which DFT may not use (291 atoms): 5.5 min on 4 vCPUs (AMD EPYC).", "VASP, rVV10 single point, unfinished (291 atoms, 6 k-points, spin-polarised, light settings): 10 h on 32 vCPUs (AMD EPYC).", "VASP, rVV10 single point (291 atoms, 6 k-points, spin-polarised, light settings): 5.9 h on 32 vCPUs (AMD EPYC).", "The learned potential PET-OMat, finite-difference Hessian to precondition DFT's relaxation (291 atoms): 15 min on 4 vCPUs (AMD EPYC).", "VASP, rVV10 relaxation, unfinished (291 atoms, 4 k-points): 10 h on 32 vCPUs (AMD EPYC).", "Together these used 831 vCPU-hours."]}}